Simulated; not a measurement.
{"formula": "PbBi2F8", "space_group": "C2/m", "property": "Bader charges", "method": {"name": "r²SCAN, with Bader's analysis of the density", "program": "our DFT code", "known_error": "In our tests on over 100 crystals, our DFT code's and VASP's mean charges of an element differed by 0.01 e in the median, and by about 0.3 e at most, in perchlorates, where our DFT code's match a calculation with all the electrons."}, "notes": ["A Bader charge is not an oxidation state: in a salt it's usually smaller, and in an alloy it also counts how the atoms share the space.", "Our own script averages the atoms' charges, and gives any maximum of the density on a bond between two like atoms of a non-metal or metalloid to those atoms.", "The values leave out spin–orbit coupling.", "The remaining notes are on the crystal's structure and ground state.", "Without spin–orbit coupling, the gap in r²SCAN of a compound of Pb, Bi or Po can be far wider than the real one, as it is in PbTe and Bi₂Te₃.", "With spin–orbit coupling a gap in r²SCAN is usually too narrow, so it needn't be nearer the real one than the gap without."], "structure": {"cell": {"a": 7.137, "b": 10.592, "c": 4.339, "beta": 102.54}, "sites": [["Pb", "2a", 0, 0, 0], ["Bi", "4h", 0, 0.3208, 0.5], ["F", "4g", 0, 0.2424, 0], ["F", "4i", 0.3677, 0, 0.1921], ["F", "8j", 0.1862, 0.1357, 0.5754]], "relaxed_in": "r²SCAN", "starting_structure": "a calculated one from the Alexandria database"}, "values": {"mean_charges_e": {"Pb": 1.67, "Bi": 2.28, "F": -0.78}, "mean_basin_volumes_Å3": {"Pb": 20.5, "Bi": 15.9, "F": 13.5}}, "ground_state": {"method": "r²SCAN", "program": "our DFT code", "energy_above_hull_meV_per_atom": 33, "magnetic_order": "none"}, "run_times": {"this_property": ["Our DFT code, r²SCAN single point with Bader charges (11 atoms, 288 k-points): 20 s on 4 vCPUs (Intel Xeon)."]}}